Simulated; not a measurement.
{"formula": "LaAu2", "space_group": "P6/mmm", "property": "plasma frequency and Fermi velocity", "method": {"name": "r²SCAN", "program": "The DFT code and BoltzTraP2 26.3.1", "known_error": "In our tests on 28 metals, its plasma frequencies missed the measured ones by 13% in the median and were mostly too high, most of all in the magnets Fe and FeSn, at 1.7 and 2.6 times the measured."}, "notes": ["BoltzTraP2 interpolated the bands from 520 irreducible k-points. The sums over the Fermi surface are at 300 K, without spin–orbit coupling. The plasma frequency is Drude's, unscreened. All electrons are taken to have one mean free path λ, which isn't calculated. Correlations that make electrons heavier are left out."], "structure": {"cell": {"a": 4.757, "c": 3.721}, "sites": [["La", "1a", 0, 0, 0], ["Au", "2d", "1/3", "2/3", 0.5]], "relaxed_in": "r²SCAN", "starting_structure": "a calculated one from the Materials Project"}, "values": {"plasma_frequency_eV": 4.97, "rms_fermi_velocity_1e5_m_per_s": 5.69, "resistivity_times_mean_free_path_1e-16_ohm_m2": 12.3, "lowest_plasma_frequency_eV": 4.23, "highest_plasma_frequency_eV": 5.3, "resistivity_times_mean_free_path_along_best_axis_1e-16_ohm_m2": 10.9, "resistivity_times_mean_free_path_along_worst_axis_1e-16_ohm_m2": 16.5}, "ground_state": {"method": "r²SCAN", "program": "dft", "energy_above_hull_meV_per_atom": 0, "magnetic_order": "none"}, "notes_on_the_results": {"notes": ["The plasma frequency is 5.30 eV in the ab plane and 4.23 along c, with a root mean square of 4.97.", "The resistivity times λ is 10.9 × 10⁻¹⁶ Ω m² in the ab plane and 16.5 along c, with a harmonic mean of 12.3.", "The remaining notes are on the crystal's structure and ground state.", "The crystal's relaxation began in space group Imma with 6 atoms in the primitive cell, and ended within 0.03 Å of the higher symmetry of space group P6/mmm."]}, "run_times": {"this_property": ["r²SCAN single point with band energies, 5 runs (3 atoms, 704 k-points): from 3 s (bands at 98 k-points) to 14 s (bands at 520 k-points) on 4 vCPUs, summing to 47 s.", "BoltzTraP2, band interpolation and Boltzmann transport, 3 runs (3 atoms, 3 bands): from 9 s (98 irreducible k-points) to 11 s (520 irreducible k-points) on 4 vCPUs (AMD EPYC), summing to 30 s.", "Together these used 5.1 vCPU-minutes."]}}